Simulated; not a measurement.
{"formula": "Pt4Cu3", "space_group": "C2/m", "property": "electric field gradients and quadrupole couplings", "method": {"name": "r²SCAN", "program": "dft", "known_error": "These runs use's own PAW data, which differ from the ground state's."}, "notes": ["The gradients are for atoms at rest. Vzz is the tensor's principal value of largest size. A coupling is the size of eQVzz/h, for the isotope's tabulated quadrupole moment Q (Stone, IAEA, INDC(NDS)-0833, 2021). A site's number counts its element's sites in the structure's order.", "Spin–orbit coupling is left out, which can move the gradients at and beside Pt. In our tests it moved some heavy elements' by next to nothing, and Bi's in Bi₂Se₃ by over half."], "caution": "Some of these results are doubtful; see the notes after them.", "structure": {"cell": {"a": 8.509, "b": 3.843, "c": 5.958, "beta": 98.01}, "sites": [["Pt", "4i", 0.144, 0, 0.4221], ["Pt", "4i", 0.4294, 0, 0.2653], ["Cu", "2a", 0, 0, 0], ["Cu", "4i", 0.2814, 0, 0.8605]], "relaxed_in": "r²SCAN", "starting_structure": "a calculated one from the Alexandria database"}, "values": {"sites": {"Pt1": {"Vzz_1e21_V_per_m2": -2.98, "asymmetry": 0.1, "Vzz_axis": "at 20° to its shortest bond (to Cu)"}, "Pt2": {"Vzz_1e21_V_per_m2": 1.57, "asymmetry": 0.18, "Vzz_axis": "at 42° to its shortest bond (to Cu)"}, "Cu1": {"Vzz_1e21_V_per_m2": 1.85, "asymmetry": 0.33, "isotope": "63Cu", "quadrupole_coupling_size_MHz": 9.86, "highest_NQR_line_MHz": 5.02}, "Cu2": {"Vzz_1e21_V_per_m2": -0.81, "asymmetry": 0.53, "isotope": "63Cu", "quadrupole_coupling_size_MHz": 4.33, "highest_NQR_line_MHz": 2.26}}}, "ground_state": {"method": "r²SCAN", "program": "dft", "energy_above_hull_meV_per_atom": 45, "magnetic_order": "none"}, "notes_on_the_results": {"notes": ["By Löwdin's projections in the DFT code, Pt1's d orbitals hold 9.03 electrons, and dxy + dx²−y² − (dxz + dyz)/2 − dz² is −0.15, with z along the axis of Vzz; Pt2's d orbitals hold 9.13 electrons, and dxy + dx²−y² − (dxz + dyz)/2 − dz² is +0.03, with z along the axis of Vzz. These counts move charge from anions to cations, so they compare only between sites with like neighbours, and to about 0.03 electron. A positive imbalance makes Vzz more positive, but uneven p orbitals, which aren't counted, often outweigh it.", "The gradient at Pt1 and Pt2 is what is left of large parts that cancel.", "At Cu1 and Cu2, a coarser mesh of k-points may change the gradient by up to a quarter, or by 0.04 × 10²¹ V/m² where it is small.", "We haven't compared a gradient at Pt1 and Pt2 with measurement, so the known error doesn't cover it.", "The remaining notes are on the crystal's structure and ground state.", "Another structure of this formula, one from Alexandria in space group R3, lies 7 meV per atom below the crystal."]}, "run_times": {"this_property": ["r²SCAN single point with electric field gradients (7 atoms, 4,224 k-points): 61 s on 16 vCPUs (Intel Xeon).", "r²SCAN single point with electric field gradients on a coarser k-mesh as a check (7 atoms, 1,944 k-points): 1.8 min on 4 vCPUs (Intel Xeon).", "r²SCAN single point (7 atoms, 960 k-points): 14 s on 16 vCPUs (AMD EPYC).", "Together these used 27 vCPU-minutes."]}}